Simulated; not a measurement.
{"property": "adsorption energy", "adsorbate": "AcOH", "adsorbate_name": "acetic acid", "adsorbate_formula": "C2H4O2", "surface": "bare Mo(110)", "series": ["Adsorption of the carboxylic acids, RCOOH, on bare Mo(110), changing the group R", "Adsorption of AcOH on the close-packed faces of bare metals, changing the metal", "Adsorption of AcOH on the metals, nitrides and oxides that meet in selective deposition, changing the surface"], "definition": "The energy of the slab with one adsorbate, less those of the relaxed clean slab and the free adsorbate, so that a negative one means binding. It has no zero-point, thermal or spin–orbit term.", "method": "Plane-wave PAW DFT, with a dipole correction and Gaussian smearing of 0.2 eV, extrapolated to none. r²SCAN+rVV10 relaxed the slabs at a cutoff of 570 eV with a Γ-centred 3×3 mesh. rev-vdW-DF2 and vdW-DF2 each relaxed the lowest structure and its references again, with no search of its own (so a looser form may be lower in it) and with the slab scaled to its own lattice, at 510 eV (570 for vdW-DF2). The free adsorbate is in a box, at Γ with 0.01 eV of smearing. The DFT code's cutoffs are the middle of a smooth edge, and its single points have its search for lower electronic states. The slab's runs have no spin.", "slab": "The slab was cut from the bulk crystal, with 4 atomic layers. The lowest 2 are held at the bulk's places. Its cell has 64 Mo, and one adsorbate on one side, which is 0.89 per nm².", "search": "The learned potential PET-MAD with D3 and another learned potential proposed poses from 240 starts and 48 further moves. DFT took a few steps in 10 trials, and went on to relax 4. The search was for the whole molecule, and didn't look for its reactions, whose products may lie much lower. Starts were put in contact, so a barrier may lie between the gas and a structure here.", "known_errors": "Against 16 measured energies of NH₃ and small organic molecules on Cu, Ag, Au and Pt, r²SCAN+rVV10 failed our check. It missed them by 0.22 eV on average (31% of their mean), always binding too strongly, and changes between like cases by 0.22 eV (42%). The other methods' errors in the energies were 11% in rev-vdW-DF2, 34% in vdW-DF2 and 55% in RPBE (4 cases). Against the RPA on its own structures, on Cu, Ru, Mo and TiN, r²SCAN+rVV10 bound molecules more strongly by 0.42 eV on average (44%, in 38 cases), and atoms and radicals by 0.45 eV (12%, in 17). rev-vdW-DF2 did so by 21% and 13%. In 70 random cases, two searches that were at least as thorough as this one differed by over 0.05 eV in five (by up to 1.2 eV, or about 50%), and in a sixth only one of them found a minimum with the molecule whole. So a lower structure is missed in a few per cent or more. In 25 cases, 1.3 to 2 times the area moved the energy by 0.02 eV on average (1%), and 0.19 at most. On ten metallic faces two more held layers moved CO's and O's energies by 0.06 eV on average (2%), and by 0.13 at most.", "adsorption_energy_eV": {"r²SCAN+rVV10": -1.94, "rev-vdW-DF2": -1.71, "vdW-DF2": -1.2}, "agreement": "The 3 functionals agree on the sign. They span 0.74 eV, or 38% of r²SCAN+rVV10's value.", "log10_of_the_desorption_rate_per_s": {"about": "Only an estimate, which takes the binding energy for the barrier. Its prefactor of 1e16 per second is assumed, and could be off by two or three powers of ten. Each 0.1 eV of error in the energy is about another, and r²SCAN+rVV10 mostly binds too strongly, so the true rate is probably higher, and may lie outside the range. A reaction may come first.", "150 °C": {"r²SCAN+rVV10": -7, "range_over_the_functionals": [-7, 2]}, "300 °C": {"r²SCAN+rVV10": -1, "range_over_the_functionals": [-1, 5]}}, "in_r²SCAN+rVV10": {"geometry": {"about": "A bond here is a distance within 0.4 Å of the sum of two covalent radii, or 0.3 Å with H.", "binding": "1 of its C is bonded to 1 Mo of the surface; 1 of its O is bonded to 3 Mo of the surface; 1 of its O is bonded to 1 Mo of the surface.", "bonds_to_the_surface": {"adsorbate C (which had bonds to 1 C and 2 O) to surface Mo": {"ang": [2.16], "bond_index_ICOBI": [0.56]}, "adsorbate O (which had bonds to 1 C) to surface Mo": {"ang": [2.13, 2.18, 2.33], "bond_index_ICOBI": [0.37, 0.3, 0.2]}, "adsorbate O (which had bonds to 1 C and 1 H) to surface Mo": {"ang": [2.25], "bond_index_ICOBI": [0.26]}}, "height_of_its_lowest_O_over_the_outermost_Mo_ang": 1.43, "its_most_changed_bonds_free_and_adsorbed_ang": {"C–O": [[1.203, 1.449], [1.356, 1.433]], "C–H": [[1.09, 1.099], [1.085, 1.09], [1.091, 1.09]], "O–H": [[0.968, 0.974]]}, "largest_move_in_the_slab_but_for_H_ang": {"Mo": 0.16}, "shortest_distance_to_its_periodic_images_ang": 7.33}, "parts_of_the_energy_eV": {"straining_the_slab": 0.21, "straining_the_adsorbate": 3.71, "joining_the_two_in_those_shapes": -5.86}, "rVV10's_term_within_the_whole_eV": -0.4, "bader_charges_e": {"net_on_the_adsorbate's_atoms": -1.01, "at_its_closest_bonds_before_and_after": {"adsorbate C (which had bonds to 1 C and 2 O)": [1.64, 0.63], "adsorbate O (which had bonds to 1 C and 1 H)": [-1.15, -1.17], "adsorbate O (which had bonds to 1 C)": [-1.23, -1.16], "surface Mo": [-0.07, 0.29]}}, "dipole_of_the_free_adsorbate_debye": 1.77, "work_function_clean_and_covered_eV": [4.74, 4.09], "d_band_centre_of_the_clean_site_from_the_fermi_level_eV": {"Mo": -0.22}, "other_relaxed_structures": [{"binding": "1 of its C is bonded to 1 Mo of the surface; 1 of its O is bonded to 3 Mo of the surface; 1 of its O is bonded to 1 Mo of the surface.", "closest_bonds": ["adsorbate C (which had bonds to 1 C and 2 O) to surface Mo, 2.16 Å", "adsorbate O (which had bonds to 1 C) to surface Mo, 2.14 Å"], "energy_from_the_same_zero_eV": -1.86}, {"binding": "1 of its O is bonded to 2 Mo of the surface.", "closest_bonds": ["adsorbate O (which had bonds to 1 C) to surface Mo, 2.21 Å", "adsorbate O (which had bonds to 1 C) to surface Mo, 2.27 Å"], "energy_from_the_same_zero_eV": -1.29}], "structure": {"about": "In Å, from the slab's nearest atom, with z along the outward normal.", "cell_ang": [[10.891, 0.0, 0.0], [-3.63, 10.268, 0.0], [0.0, 0.0, 28.0]], "adsorbate": ["C 1.42 2.53 3.35", "C 1.58 1.84 2.03", "O 0.30 1.56 1.42", "O 2.26 0.59 2.18", "H 0.83 3.44 3.22", "H 2.40 2.81 3.74", "H 0.91 1.88 4.07", "H 1.75 -0.04 2.72"], "nearest_atoms_of_the_slab": ["Mo 0.00 0.00 0.00", "Mo 1.83 2.66 0.05", "Mo -0.97 2.66 0.03", "Mo 2.81 -0.02 0.08", "Mo 0.91 1.32 -2.15", "Mo 0.92 5.18 -0.03", "Mo 4.54 2.62 -0.04", "Mo -2.74 0.04 -0.04", "Mo 0.88 -2.51 -0.02", "Mo 5.44 0.06 -0.03"]}}, "as_the_other_functionals_relaxed_it": {"rev-vdW-DF2": {"lattice_longer_by_percent": 0.1, "binding": "1 of its C is bonded to 1 Mo of the surface; 1 of its O is bonded to 2 Mo of the surface; 1 of its O is bonded to 1 Mo of the surface.", "bond_from_its_C_to_Mo_ang": 2.22}, "vdW-DF2": {"lattice_longer_by_percent": 2.7, "binding": "1 of its C is bonded to 1 Mo of the surface; 1 of its O is bonded to 2 Mo of the surface; 1 of its O is bonded to 1 Mo of the surface.", "bond_from_its_C_to_Mo_ang": 2.26}}, "orbital_levels_from_the_vacuum_eV": {"about": "An empty level within 1.2 eV of the vacuum is left out.", "r²SCAN+rVV10": {"free_adsorbate": {"highest_filled": -6.82}}}, "runs_below": "They are those on the slab with its adsorbate, and any that ran out of memory. The references' had like inputs, and are left out with their warnings. The first steps were stopped after six on purpose, which the DFT code can call a failure.", "run_times": ["relaxations with a learned potential, and not DFT (72 atoms): 34 s on one shared H100.", "search for poses with the learned potential PET-MAD-S 1.6.0 and D3 (72 atoms): 913 s on 16 vCPUs (AMD EPYC).", "r²SCAN+rVV10 first steps from several poses in the DFT code, 3 runs (72 atoms): 715 to 1,379 s each on 8 vCPUs (AMD EPYC).", "r²SCAN+rVV10 relaxation, 3 runs (72 atoms): 332 to 789 s each on 8 vCPUs (AMD EPYC).", "run in the DFT code that needed more memory, 2 runs: 310 to 547 s each on 8 vCPUs (AMD EPYC, Intel Xeon).", "r²SCAN+rVV10 single point (72 atoms): 281 s on 16 vCPUs (AMD EPYC).", "r²SCAN+rVV10 single point, 2 runs (72 atoms): 264 to 315 s each on 8 vCPUs (AMD EPYC).", "rev-vdW-DF2 relaxation (72 atoms): 502 s on 8 vCPUs (AMD EPYC).", "rev-vdW-DF2 single point (72 atoms): 84 s on 8 vCPUs (AMD EPYC).", "vdW-DF2 relaxation (72 atoms): 519 s on 8 vCPUs (AMD EPYC).", "vdW-DF2 single point (72 atoms): 56 s on 16 vCPUs (AMD EPYC)."]}